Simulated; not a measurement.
{"formula": "Ba4AuSn", "space_group": "C2/c", "property": "electric field gradients and quadrupole couplings", "method": {"name": "r²SCAN", "program": "dft", "known_error": "These runs use the DFT code's usual PAW data, as the ground state did."}, "notes": ["The gradients are for atoms at rest. Vzz is the tensor's principal value of largest size. A coupling is the size of eQVzz/h, for the isotope's tabulated quadrupole moment Q (Stone, IAEA, INDC(NDS)-0833, 2021). A site's number counts its element's sites in the structure's order.", "Spin–orbit coupling is left out, which can move the gradients at and beside Au and Sn. In our tests it moved some heavy elements' by next to nothing, and Bi's in Bi₂Se₃ by over half.", "The gradients are those of the magnetic state, whose order, uneven filling of the orbitals or slight distortion can give a site a gradient or an asymmetry that the structure's symmetry forbids. Where it makes a site's atoms differ, the largest is given. An NQR line leaves out the hyperfine field of that order, which would split it.", "The remaining notes are on the crystal's structure and ground state.", "r²SCAN can give a metal moments that are too large, or that the real one lacks, and can choose the wrong order."], "caution": "Some of these results are doubtful; see the notes after them.", "values": {"sites": {"Ba1": {"Vzz_1e21_V_per_m2": 6.33, "asymmetry": 0.67, "isotope": "137Ba", "quadrupole_coupling_size_MHz": 36.1, "highest_NQR_line_MHz": 19.4}, "Ba2": {"Vzz_1e21_V_per_m2": 9.21, "asymmetry": 0.9, "isotope": "137Ba", "quadrupole_coupling_size_MHz": 52.5, "highest_NQR_line_MHz": 29.6}, "Au": {"Vzz_1e21_V_per_m2": 28.2, "asymmetry": 0.56, "Vzz_axis": "at 21° to its shortest bond (to Ba)", "isotope": "197Au", "quadrupole_coupling_size_MHz": 373, "highest_NQR_line_MHz": 196}, "Sn": {"Vzz_1e21_V_per_m2": 7.59, "asymmetry": 0.22}}}, "structure": {"cell": {"a": 10.817, "b": 15.715, "c": 7.913, "beta": 125.92}, "sites": [["Ba", "8f", 0.1218, 0.1824, 0.0911], ["Ba", "8f", 0.2094, 0.4454, 0.2808], ["Au", "4e", 0, -0.0008, 0.25], ["Sn", "4e", 0, 0.6324, 0.25]], "relaxed_in": "r²SCAN", "starting_structure": "a calculated one from the Alexandria database"}, "ground_state": {"method": "r²SCAN", "program": "dft", "energy_above_hull_meV_per_atom": 76, "magnetic_order": "ferromagnetic"}, "notes_on_the_results": {"notes": ["The gradient at Au is less sure than the known error says. Those of linear gold(I) were 11 to 38% too small, and those of square-planar gold(III) up to 1.9 mm/s off, most of all where the measured one is near zero.", "At Ba1, Ba2 and Sn, a coarser mesh of k-points may change the gradient by up to a quarter, or by 0.04 × 10²¹ V/m² where it is small.", "Where the asymmetry is near 1, Vzz's sign and axis say little."]}, "run_times": {"this_property": ["r²SCAN single point with electric field gradients (12 atoms, 320 k-points, spin-polarised): 5.7 min on 16 vCPUs (Intel Xeon).", "r²SCAN single point with electric field gradients on a coarser k-mesh as a check (12 atoms, 168 k-points, spin-polarised): 2.1 min on 16 vCPUs (Intel Xeon).", "Together these used 2.1 vCPU-hours."]}}